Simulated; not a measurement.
{"material": "amorphous SiO₂/largely crystalline HfO₂ with an oxide layer of 75% Nb and 25% Lu", "family": "dipole layers between amorphous silica and largely crystalline hafnia", "design": {"dopant": "Lu", "codopant": "Nb", "share": 75}, "added_cations_1e14_per_cm2": {"Lu": 1.81, "Nb": 5.44}, "method": "Learned potentials made this structure. NEP89 quenched the two films, and PET-MAD relaxed them, and then, with every mass set to 25 u, melted the middle of the stack at 5000 K, held it at 3200 K for 4.5 ps, cooled it to 1400 K in 9 ps and then to 100 K, and relaxed it. r²SCAN at 500 eV (PAW, Γ point, dipole correction) then relaxed it for up to 12 steps, towards 0.12 eV/Å. Atoms tagged 0 stayed where the potentials put them, and those tagged 2 moved as one body. The undoped stacks' and crystalline oxides' values were calculated beforehand in the DFT code, with the same PAW files. A threshold shift is the vacuum step of a blank, which is the same stack with a layer of HfO₂, less this stack's.", "check_against_measurements": "This method missed its check: for six elements, differences between mean shifts were 0.32 V off, where 0.25 was allowed and predicting no change gives 0.44. That supports a large change's direction, and not its size. The other quantities are unchecked. No measured shift was compared for Lu. No measured shift was compared for Nb.", "limits": "There is no silicon channel, gate metal or fixed charge, and the layer was put at the interface by hand. The potentials have no explicit long-range electrostatics. PET-MAD's energies favour large dipoles more than r²SCAN's do, so it probably exaggerates differences between layers. The slab's free faces can set its gap. The melt's height is fixed by an assumed volume for each oxide, which the added thickness mostly repeats.", "note": "This is one small glass. Its step scatters from glass to glass by 0.6 to 1.2 V, depending on the layer, so only the mean of many is a prediction. A state's shares are as the DFT code divides it among the atoms, and another division would give other shares.", "zero_of_the_shifts": "The blank only adds HfO₂ to HfO₂, which should shift nothing, yet its vacuum step lies 0.26 ± 0.05 V from that of the stack with no layer, for an unknown cause. So the zero of these shifts is unsure by about that much, and those from the blank were mostly more negative than the measured ones. This layer's mean shift is negative from the blank and positive from the stack with no layer, so the calculation doesn't show which way it moves a threshold.", "threshold_shift_of_all_cells_V": {"mean": -0.07, "standard_error": 0.066, "cells": 128, "mean_from_the_stack_with_no_layer": 0.194}, "r2SCAN": {"vacuum_step_hafnia_less_silica_eV": -2.184, "slab_gap_eV": 2.723, "highest_filled_state_shares": {"Si": 0.03, "O": 0.87, "Hf": 0.0, "Lu": 0.1, "Nb": 0.0}, "lowest_empty_state_shares": {"Si": 0.0, "O": 0.33, "Hf": 0.03, "Lu": 0.0, "Nb": 0.64}, "threshold_shift_V": 0.791, "largest_force_left_eV_per_angstrom": 0.107, "dopants": {"Lu": {"effective_coordination_number": 4.47, "oxygen_bond_angstrom": 2.14, "share_of_its_oxygens_on_Si": 0.89, "share_of_its_oxygens_on_Hf": 0.0}, "Nb": {"effective_coordination_number": 4.58, "oxygen_bond_angstrom": 1.916, "share_of_its_oxygens_on_Si": 0.26, "share_of_its_oxygens_on_Hf": 0.35}}, "Si_O_Si_bridges": 41, "oxygens_on_one_Si": 14, "O_O_bonds": 0}, "structure_from_the_learned_potentials": {"cell_angstrom": [10.5, 10.5, 30.0], "elements": "Si O O O O O O O O O Si Si O Si O O O O O Si O O Si Si Si O O Si O O O O O Si Si Si Si O O O Si O Si O O Si O Si O O O O O O O Si Si O O Si O Si Si O O Si O O O O O Si Hf Hf O Hf Hf O O O Hf O Hf O O O O O O O O O O O Hf Hf O O O O O O O O O O O Hf O O O Hf O Hf Hf O Hf O O Hf O Hf Hf O O Hf O O Hf O O Hf Hf O Hf O O O Hf O Hf O O Hf O O O Lu Lu O O Nb O O Nb O O O O O O Nb O O O Nb O Nb O Nb", "tags": "01001000000011111010000110011010001111010101011010101011001001100001111011121212221222222221112211222112122112121211121212221112211121211112122111111111111111111111111111", "positions_angstrom": [[1.001, 0.464, 6.462], [0.623, 8.994, 10.084], [0.733, 9.462, 5.835], [10.414, 1.648, 6.12], [4.404, 8.448, 12.834], [9.079, 9.995, 8.799], [3.467, 5.588, 7.674], [7.79, 6.24, 5.474], [2.524, 7.428, 5.849], [0.857, 7.606, 7.787], [3.625, 1.691, 6.925], [9.263, 5.832, 6.056], [6.741, 3.122, 12.906], [4.638, 9.891, 12.039], [5.22, 5.17, 13.972], [6.838, 6.107, 11.937], [7.384, 8.177, 13.155], [1.061, 4.887, 8.023], [9.352, 2.208, 12.689], [0.24, 6.236, 8.416], [2.949, 3.075, 7.412], [9.174, 3.035, 8.153], [0.988, 7.881, 6.184], [6.462, 5.603, 10.446], [4.218, 3.388, 10.747], [4.939, 6.402, 5.526], [7.831, 2.153, 6.096], [8.141, 3.112, 12.084], [0.335, 6.38, 10.001], [4.55, 7.909, 7.606], [4.757, 1.955, 10.232], [6.599, 3.22, 8.153], [0.977, 0.293, 8.068], [2.572, 4.368, 8.286], [5.514, 7.956, 17.394], [0.074, 10.324, 9.368], [0.514, 7.658, 10.996], [7.435, 8.974, 10.607], [10.41, 6.859, 5.464], [6.148, 10.389, 12.427], [3.802, 6.824, 6.641], [7.94, 2.568, 10.536], [9.294, 2.764, 6.53], [7.75, 4.947, 9.674], [5.089, 1.95, 6.258], [7.436, 9.438, 12.156], [2.942, 3.946, 9.843], [7.906, 3.385, 9.131], [5.372, 4.456, 10.465], [3.947, 0.714, 8.159], [3.4, 0.254, 12.541], [9.305, 6.053, 7.681], [0.025, 0.887, 10.632], [6.349, 5.993, 7.636], [8.064, 6.308, 14.634], [5.287, 3.647, 13.512], [7.565, 9.588, 9.13], [6.233, 4.165, 5.699], [8.764, 10.282, 12.314], [6.339, 5.727, 6.029], [6.504, 0.295, 8.904], [4.957, 0.574, 9.414], [9.978, 0.802, 12.18], [2.498, 0.951, 6.014], [7.126, 8.416, 8.111], [6.422, 2.822, 6.566], [9.533, 4.225, 5.804], [8.707, 9.373, 19.0], [5.746, 6.936, 9.864], [4.122, 3.329, 12.378], [4.589, 9.829, 10.386], [5.906, 7.376, 8.341], [1.708, 2.799, 20.428], [8.758, 2.899, 20.419], [0.093, 6.855, 20.734], [8.803, 7.046, 24.107], [5.335, 7.957, 20.411], [1.799, 8.301, 22.523], [6.921, 9.462, 20.849], [1.802, 0.326, 22.718], [3.552, 9.713, 23.007], [5.301, 8.301, 22.525], [5.37, 2.874, 20.414], [0.055, 5.897, 24.531], [3.551, 3.09, 24.478], [8.802, 5.574, 22.721], [0.052, 8.336, 24.48], [5.3, 3.05, 22.522], [7.048, 3.089, 24.477], [7.051, 8.339, 24.482], [3.553, 0.65, 24.531], [9.37, 1.552, 16.029], [3.367, 1.664, 20.509], [10.227, 6.831, 16.41], [3.552, 4.462, 23.007], [0.052, 9.711, 23.009], [1.789, 4.112, 18.855], [1.43, 1.575, 15.72], [0.052, 3.088, 24.476], [7.051, 0.649, 24.536], [1.802, 3.051, 22.522], [9.192, 6.868, 18.68], [7.016, 6.955, 20.535], [3.552, 5.899, 24.534], [3.679, 9.443, 20.796], [8.801, 8.301, 22.525], [5.304, 0.325, 22.717], [0.035, 0.118, 19.211], [0.263, 4.01, 16.501], [5.301, 5.576, 22.718], [9.197, 9.239, 15.253], [7.051, 9.712, 23.011], [9.179, 3.916, 18.644], [1.803, 7.046, 24.105], [7.081, 0.247, 19.334], [7.022, 4.072, 20.807], [9.068, 8.354, 17.115], [8.801, 0.325, 22.722], [5.236, 9.223, 18.56], [5.302, 1.797, 24.105], [8.756, 1.403, 18.792], [8.802, 1.797, 24.107], [5.301, 7.047, 24.107], [7.05, 5.9, 24.531], [1.833, 6.601, 18.854], [3.51, 0.238, 19.113], [4.868, 3.798, 18.555], [0.052, 0.649, 24.532], [1.803, 1.798, 24.105], [0.047, 9.396, 20.847], [1.573, 1.563, 18.563], [1.839, 8.027, 20.423], [7.05, 4.462, 23.006], [7.158, 1.62, 20.754], [0.053, 4.462, 23.006], [1.852, 9.512, 19.037], [0.03, 1.671, 20.619], [3.61, 6.849, 20.628], [8.751, 7.88, 20.445], [1.804, 5.576, 22.715], [0.096, 5.515, 19.188], [3.548, 8.34, 24.477], [8.801, 3.051, 22.523], [3.536, 5.423, 19.135], [3.811, 1.25, 17.159], [0.526, 0.23, 13.304], [1.55, 9.291, 15.257], [5.63, 7.19, 14.061], [2.286, 9.189, 13.277], [7.115, 8.103, 17.19], [8.787, 4.592, 12.146], [1.694, 2.832, 16.956], [5.351, 1.213, 19.165], [4.857, 7.863, 15.96], [8.566, 6.376, 12.787], [0.019, 4.232, 20.845], [1.686, 7.665, 12.04], [10.359, 5.674, 13.781], [5.0, 6.767, 18.451], [9.6, 7.594, 11.833], [8.196, 4.169, 15.906], [0.141, 10.4, 15.322], [6.749, 2.199, 17.158], [10.417, 9.948, 17.298], [5.085, 2.758, 14.931], [8.564, 2.776, 17.055], [3.614, 4.214, 20.816], [4.875, 2.676, 16.797], [3.222, 3.82, 16.561], [9.674, 5.408, 15.41]]}, "structure_after_r2SCAN": {"cell_angstrom": [10.5, 10.5, 30.0], "elements": "Si O O O O O O O O O Si Si O Si O O O O O Si O O Si Si Si O O Si O O O O O Si Si Si Si O O O Si O Si O O Si O Si O O O O O O O Si Si O O Si O Si Si O O Si O O O O O Si Hf Hf O Hf Hf O O O Hf O Hf O O O O O O O O O O O Hf Hf O O O O O O O O O O O Hf O O O Hf O Hf Hf O Hf O O Hf O Hf Hf O O Hf O O Hf O O Hf Hf O Hf O O O Hf O Hf O O Hf O O O Lu Lu O O Nb O O Nb O O O O O O Nb O O O Nb O Nb O Nb", "tags": "01001000000011111010000110011010001111010101011010101011001001100001111011121212221222222221112211222112122112121211121212221112211121211112122111111111111111111111111111", "positions_angstrom": [[1.001, 0.464, 6.462], [0.633, 8.99, 10.083], [0.733, 9.462, 5.835], [10.414, 1.648, 6.12], [4.447, 8.415, 12.686], [9.079, 9.995, 8.799], [3.467, 5.588, 7.674], [7.79, 6.24, 5.474], [2.524, 7.428, 5.849], [0.857, 7.606, 7.787], [3.625, 1.691, 6.925], [9.263, 5.832, 6.056], [6.796, 3.069, 12.834], [4.693, 9.908, 12.0], [5.289, 5.069, 13.949], [6.905, 6.124, 11.947], [7.427, 8.16, 13.177], [1.061, 4.887, 8.023], [9.444, 2.207, 12.67], [0.24, 6.236, 8.416], [2.949, 3.075, 7.412], [9.174, 3.035, 8.153], [0.988, 7.881, 6.184], [6.491, 5.617, 10.456], [4.233, 3.4, 10.726], [4.939, 6.402, 5.526], [7.831, 2.153, 6.096], [8.221, 3.104, 12.071], [0.26, 6.373, 10.001], [4.55, 7.909, 7.606], [4.803, 1.99, 10.193], [6.599, 3.22, 8.153], [0.977, 0.293, 8.068], [2.572, 4.368, 8.286], [5.498, 7.865, 17.159], [0.077, 10.313, 9.352], [0.553, 7.639, 10.968], [7.477, 8.97, 10.615], [10.41, 6.859, 5.464], [6.189, 10.373, 12.436], [3.802, 6.824, 6.641], [8.006, 2.568, 10.529], [9.294, 2.764, 6.53], [7.767, 4.942, 9.692], [5.089, 1.95, 6.258], [7.474, 9.426, 12.164], [2.953, 3.956, 9.842], [7.906, 3.385, 9.131], [5.379, 4.492, 10.512], [3.947, 0.714, 8.159], [3.48, 0.262, 12.556], [9.305, 6.053, 7.681], [0.03, 0.879, 10.606], [6.349, 5.993, 7.636], [8.283, 6.249, 14.682], [5.347, 3.564, 13.44], [7.565, 9.588, 9.13], [6.233, 4.165, 5.699], [8.771, 10.305, 12.359], [6.339, 5.727, 6.029], [6.504, 0.295, 8.904], [4.968, 0.598, 9.394], [10.015, 0.779, 12.153], [2.498, 0.951, 6.014], [7.126, 8.416, 8.111], [6.422, 2.822, 6.566], [9.533, 4.225, 5.804], [8.672, 9.184, 18.73], [5.776, 6.947, 9.872], [4.142, 3.278, 12.353], [4.61, 9.853, 10.364], [5.906, 7.376, 8.341], [1.691, 2.7, 20.168], [8.788, 2.776, 20.136], [0.083, 6.757, 20.41], [8.802, 6.936, 23.849], [5.318, 7.85, 20.168], [1.799, 8.19, 22.264], [6.923, 9.36, 20.585], [1.802, 0.215, 22.459], [3.551, 9.602, 22.748], [5.301, 8.19, 22.266], [5.402, 2.764, 20.168], [0.054, 5.786, 24.272], [3.551, 2.979, 24.219], [8.802, 5.463, 22.463], [0.052, 8.226, 24.221], [5.3, 2.939, 22.263], [7.047, 2.978, 24.218], [7.051, 8.228, 24.224], [3.553, 0.539, 24.273], [9.378, 1.212, 15.792], [3.363, 1.561, 20.275], [10.363, 6.383, 16.584], [3.552, 4.351, 22.748], [0.052, 9.601, 22.751], [1.826, 3.969, 18.561], [1.486, 1.276, 15.563], [0.052, 2.978, 24.217], [7.05, 0.539, 24.277], [1.802, 2.941, 22.263], [8.971, 6.63, 18.529], [6.956, 6.826, 20.394], [3.552, 5.788, 24.275], [3.708, 9.338, 20.563], [8.801, 8.19, 22.266], [5.303, 0.214, 22.459], [0.02, -0.043, 18.981], [0.331, 3.651, 16.203], [5.3, 5.465, 22.46], [9.33, 8.838, 15.04], [7.051, 9.601, 22.753], [9.217, 3.742, 18.326], [1.803, 6.935, 23.846], [7.085, 0.125, 19.041], [7.045, 3.951, 20.557], [9.06, 8.038, 16.904], [8.8, 0.214, 22.464], [5.268, 9.135, 18.308], [5.302, 1.686, 23.846], [8.808, 1.224, 18.539], [8.801, 1.686, 23.848], [5.301, 6.936, 23.849], [7.05, 5.789, 24.273], [1.85, 6.475, 18.608], [3.504, 0.131, 18.911], [4.931, 3.724, 18.332], [0.052, 0.538, 24.273], [1.803, 1.688, 23.846], [0.022, 9.279, 20.61], [1.555, 1.403, 18.366], [1.831, 7.876, 20.172], [7.05, 4.352, 22.748], [7.18, 1.502, 20.458], [0.052, 4.351, 22.747], [1.87, 9.381, 18.83], [0.026, 1.55, 20.391], [3.604, 6.731, 20.393], [8.687, 7.744, 20.216], [1.804, 5.466, 22.456], [0.066, 5.435, 18.83], [3.548, 8.229, 24.218], [8.801, 2.94, 22.264], [3.535, 5.305, 18.888], [3.739, 1.183, 16.975], [0.579, 0.115, 13.207], [1.644, 9.053, 15.116], [5.614, 7.118, 13.888], [2.36, 9.119, 13.146], [7.092, 7.958, 16.907], [8.843, 4.599, 12.214], [1.829, 2.569, 16.727], [5.35, 1.126, 18.895], [4.789, 7.818, 15.749], [8.648, 6.398, 12.814], [0.02, 4.138, 20.548], [1.799, 7.564, 11.911], [10.557, 5.688, 13.714], [4.992, 6.678, 18.214], [9.694, 7.64, 11.903], [8.349, 3.88, 15.509], [0.186, 10.103, 15.181], [6.824, 2.062, 16.976], [10.435, 9.624, 17.116], [5.184, 2.61, 14.809], [8.652, 2.555, 16.746], [3.616, 4.104, 20.562], [4.931, 2.547, 16.654], [3.304, 3.668, 16.317], [9.868, 5.158, 15.261]]}, "run_times": ["melt and quench of 2 cells with the learned potential PET-MAD, 64 runs (170 atoms): 2,197 to 5,024 s each on 4 vCPUs (AMD EPYC, Intel Xeon).", "r²SCAN relaxation, 128 runs (170 atoms): 110 to 1,292 s each on 16 vCPUs (AMD EPYC, Intel Xeon).", "HSE06 single point, 4 runs (170 atoms): 473 to 808 s each on 16 vCPUs (AMD EPYC, Intel Xeon)."]}